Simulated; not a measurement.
{"formula": "Ba2AlNpTe5", "space_group": "Cmc2_1", "property": "Mössbauer parameters", "of": {"nucleus": "237Np"}, "method": {"name": "r²SCAN+rVV10", "program": "dft", "known_error": "In our tests its isomer shifts missed 6 measured ones by 6 mm/s on average, of a range of 92."}, "notes": ["The parameters are for atoms at rest. They are calculated with harder PAW data than usual. Velocities are for the γ ray of 59.54 keV. The coupling is eQVzz, for the ground level's tabulated quadrupole moment Q of +3886 mb (Stone, IAEA, INDC(NDS)-0833, 2021).", "The isomer shift is against NpAl₂, from the density at the nucleus by a straight line that is fitted to the measured shifts of 6 sites. So few sites, of which only one is in a metal, make the known error itself unsure. The one of Np(VI) was missed by 16 mm/s when it was left out of the fit. We haven't compared this nucleus's calculated couplings with measured ones.", "Spin–orbit coupling is left out, which can move the gradients at and beside Np and Te. In our tests it moved some heavy elements' by next to nothing, and Bi's in Bi₂Se₃ by over half.", "The gradients are those of the magnetic state, whose order, uneven filling of the orbitals or slight distortion can give a site a gradient or an asymmetry that the structure's symmetry forbids.", "The remaining notes are on the crystal's structure and ground state.", "A partly filled 5f shell has several states in r²SCAN, and a calculation can end in one that is up to 0.1 eV per atom above the lowest, with another gap and another ranking of the magnetic orders.", "The ground state's moments on neptunium are the spins alone, without the orbital moments that spin–orbit coupling brings. The real moments on neptunium, and their order, may be quite different, or they may vanish.", "The ground state's band edges weren't searched for again with spin–orbit coupling, so its gap with that may be too wide. The ground state's two gaps alone don't show whether spin–orbit coupling has inverted the bands.", "With moments on an open 5f shell, the gap in r²SCAN+rVV10 was typically one to two thirds of HSE06's in our tests, both without spin–orbit coupling, which may narrow them.", "With spin–orbit coupling a gap in r²SCAN+rVV10 is usually too narrow, unless the bands are inverted, so it needn't be nearer the real one than the gap without.", "r²SCAN+rVV10 can choose the wrong magnetic order, or give one to a crystal that really has none."], "caution": "The crystal's structure or ground state is in some doubt; see the notes after the results.", "values": {"sites": {"Np": {"isomer_shift_mm_per_s": 24, "quadrupole_coupling_mm_per_s": null}}}, "structure": {"cell": {"a": 4.519, "b": 20.196, "c": 14.265}, "sites": [["Ba", "4a", 0, 0.1203, 0], ["Ba", "4a", 0, 0.1239, 0.3558], ["Al", "4a", 0, 0.4408, 0.2641], ["Np", "4a", 0, 0.2013, 0.6605], ["Te", "4a", 0, 0.0385, 0.6608], ["Te", "4a", 0, 0.2983, 0.0113], ["Te", "4a", 0, 0.3143, 0.3191], ["Te", "4a", 0, 0.3527, 0.677], ["Te", "4a", 0, 0.5018, 0.4222]], "relaxed_in": "r²SCAN+rVV10", "starting_structure": "a calculated one from the Alexandria database"}, "ground_state": {"method": "r²SCAN+rVV10", "program": "dft", "energy_above_hull_meV_per_atom": 0, "magnetic_order": "antiferromagnetic", "kind_of_order_is_decided_in_this_method": false}, "notes_on_the_results": {"notes": ["At Np the calculation gives a quadrupole coupling eQVzz of ±6.65 mm/s, from Vzz = ±3.40 and η = 0.99, with Vzz in 10²¹ V/m².", "No quadrupole coupling is given as a value, since the f shell may be partly filled, and this calculation can't be relied on for which of its orbitals are filled.", "No hyperfine field is given, since at Np it usually comes mostly from the 5f electrons' orbital moment, which needs spin–orbit coupling.", "The remaining notes are on the crystal's structure and ground state.", "Its orders lie further apart than couplings of spins could put them, mostly by their fillings of the 5f orbitals, so the order is in doubt."]}, "run_times": {"this_property": ["r²SCAN+rVV10 single point with electric field gradients (36 atoms, 36 k-points, spin-polarised, 800 eV cutoff): 19 min on 32 vCPUs (AMD EPYC)."]}}